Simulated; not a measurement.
{"material": "amorphous Al₀.₈Hf₀.₂O₁.₆ on 4H-SiC", "family": "amorphous insulators on GaN and silicon carbide", "design": {"channel": "4H-SiC", "host": "Al", "guest": "Hf", "share": 0.2, "nitrogen": 0}, "what": "one periodic stack of amorphous Al₀.₈Hf₀.₂O₁.₆ and 4H-SiC(0001), with two interfaces", "formula": "Al32Hf8C120H24O76Si120", "method": "Quenched from the melt with the learned potential PET-MAD, and partly relaxed in r²SCAN with the channel's inner planes held. The barriers use this stack's line-up, HSE06 edges for the channel, and dielectric-dependent PBE0 edges for the vibrating glass. The channel is two mirrored halves, whose backs are capped with hydrogen and face each other across a gap.", "check_against_measurements": {"summary": "Barriers for holes were compared with 18 photoemission values from three groups, mostly of simple oxides on GaN. A change of insulator within one group's values was 0.63 eV off, against 1.03 eV for predicting no change, but among the metal oxides alone it was hardly better than predicting no change. Barriers for electrons failed the same check (1.6 eV off, no better than no change), and oxynitrides, the interface's own dipole and the other properties are unchecked.", "properties": {"barrier for holes": {"bar": "missed, with an error in a change of 0.63 eV, where 0.5 was allowed and predicting no change gives 1.03", "least_change_taken_as_resolved": "0.65 eV"}}, "failed": {"barrier for electrons": "an error in a change of 1.63 eV, against a bar of 0.50 and 1.60 for predicting no change"}}, "known_limit": "Against 12 measured cases on GaN and SiC, ten of this method's conduction edges were within about 0.8 eV, as often high as low. MgO's was about 3 eV too low, and that of an oxide of Al and Ti 1.5 eV too high. So a change in the barrier for electrons between insulators was no better than predicting none.", "caveats": ["By our own rule, a cell is partly crystallised if its cations' strongest Bragg peak is over half a perfect crystal's. Glassy ones have 0.15 to 0.4 of it, and some lie between.", "The hybrid's gaps of these glasses can miss those of real films by about 2 eV either way. Silica's is 9.9 eV against a measured 8.9 (Afanas'ev and Stesmans, 2000), and MgO's barriers on GaN are 2.3 eV for holes and 0.1 for electrons, against a measured 1.2 and 2.8 (Supardan and colleagues, 2019)."], "against_photoemission": "This very pair wasn't compared. In the check's Al₂O₃ on 4H-SiC, the insulator's conduction edge over the channel's valence edge is 0.82 eV below one group's measured value, and the barrier for holes is 0.71 eV above one group's measured value. This design may miss by another amount.", "quench_ps": 13.8, "partly_crystallised": false, "strongest_bragg_peak_of_the_cations": 0.32, "barriers_ev": {"electrons": 1.083, "holes": 2.861}, "r2scan_gap_at_one_k_point_ev": 2.648, "largest_force_left_ev_angstrom": 0.028, "structure_from_learned_potential": {"lattice_angstrom": [[9.228, 5.328, 0.0], [-9.228, 5.328, 0.0], [0.0, 0.0, 44.57]], "sites_fractional": [["Si", 0.0022, 0.5026, 0.6142], ["Si", 0.1664, 0.8337, 0.615], ["Si", 0.9994, 0.0011, 0.6137], ["Si", 0.1688, 0.3331, 0.6149], ["Si", 0.3322, 0.6674, 0.6148], ["Si", 0.3342, 0.1679, 0.6135], ["Si", 0.5, 0.4972, 0.6148], ["Si", 0.6658, 0.8366, 0.6145], ["Si", 0.5009, 0.9989, 0.6153], ["Si", 0.6695, 0.3342, 0.615], ["Si", 0.8297, 0.668, 0.6159], ["Si", 0.8358, 0.1718, 0.6166], ["C", 0.1673, 0.6685, 0.6006], ["C", 0.3355, 0.001, 0.6011], ["C", 0.1678, 0.1667, 0.6002], ["C", 0.3353, 0.5012, 0.6012], ["C", 0.499, 0.8342, 0.6009], ["C", 0.502, 0.333, 0.6004], ["C", 0.6646, 0.6675, 0.6014], ["C", 0.8327, 0.0036, 0.6009], ["C", 0.6667, 0.1663, 0.6019], ["C", 0.8334, 0.5026, 0.6012], ["C", 0.998, 0.8316, 0.6013], ["C", 0.002, 0.3346, 0.6012], ["Si", 0.1666, 0.6669, 0.5583], ["Si", 0.334, 0.0002, 0.5583], ["Si", 0.1668, 0.1667, 0.5581], ["Si", 0.3337, 0.5003, 0.5585], ["Si", 0.4998, 0.8337, 0.5583], ["Si", 0.5004, 0.3333, 0.5581], ["Si", 0.6662, 0.6667, 0.5586], ["Si", 0.8331, 0.0011, 0.5585], ["Si", 0.6666, 0.1664, 0.5588], ["Si", 0.8333, 0.5008, 0.5585], ["Si", 0.9992, 0.8323, 0.5586], ["Si", 0.0002, 0.3331, 0.5586], ["C", 0.1667, 0.5, 0.5444], ["C", 0.3333, 0.8333, 0.5444], ["C", 0.1667, 1.0, 0.5444], ["C", 0.3333, 0.3333, 0.5444], ["C", 0.5, 0.6667, 0.5444], ["C", 0.5, 0.1667, 0.5444], ["C", 0.6667, 0.5, 0.5444], ["C", 0.8333, 0.8333, 0.5444], ["C", 0.6667, 1.0, 0.5444], ["C", 0.8333, 0.3333, 0.5444], ["C", 0.0, 0.6667, 0.5444], ["C", 0.0, 0.1667, 0.5444], ["Si", 0.1667, 0.5, 0.5019], ["Si", 0.3333, 0.8333, 0.5019], ["Si", 0.1667, 1.0, 0.5019], ["Si", 0.3333, 0.3333, 0.5019], ["Si", 0.5, 0.6667, 0.5019], ["Si", 0.5, 0.1667, 0.5019], ["Si", 0.6667, 0.5, 0.5019], ["Si", 0.8333, 0.8333, 0.5019], ["Si", 0.6667, 1.0, 0.5019], ["Si", 0.8333, 0.3333, 0.5019], ["Si", 0.0, 0.6667, 0.5019], ["Si", 0.0, 0.1667, 0.5019], ["C", 0.1667, 0.6667, 0.4877], ["C", 0.3333, 0.0, 0.4877], ["C", 0.1667, 0.1667, 0.4877], ["C", 0.3333, 0.5, 0.4877], ["C", 0.5, 0.8333, 0.4877], ["C", 0.5, 0.3333, 0.4877], ["C", 0.6667, 0.6667, 0.4877], ["C", 0.8333, 0.0, 0.4877], ["C", 0.6667, 0.1667, 0.4877], ["C", 0.8333, 0.5, 0.4877], ["C", 0.0, 0.8333, 0.4877], ["C", 0.0, 0.3333, 0.4877], ["Si", 0.1667, 0.6667, 0.4454], ["Si", 0.3333, 0.0, 0.4454], ["Si", 0.1667, 0.1667, 0.4454], ["Si", 0.3333, 0.5, 0.4454], ["Si", 0.5, 0.8333, 0.4454], ["Si", 0.5, 0.3333, 0.4454], ["Si", 0.6667, 0.6667, 0.4454], ["Si", 0.8333, 0.0, 0.4454], ["Si", 0.6667, 0.1667, 0.4454], ["Si", 0.8333, 0.5, 0.4454], ["Si", 0.0, 0.8333, 0.4454], ["Si", 0.0, 0.3333, 0.4454], ["C", 1.0, 0.5, 0.4314], ["C", 0.1667, 0.8333, 0.4314], ["C", 0.0, 0.0, 0.4314], ["C", 0.1667, 0.3333, 0.4314], ["C", 0.3333, 0.6667, 0.4314], ["C", 0.3333, 0.1667, 0.4314], ["C", 0.5, 0.5, 0.4314], ["C", 0.6667, 0.8333, 0.4314], ["C", 0.5, 1.0, 0.4314], ["C", 0.6667, 0.3333, 0.4314], ["C", 0.8333, 0.6667, 0.4314], ["C", 0.8333, 0.1667, 0.4314], ["Si", 1.0, 0.5, 0.3889], ["Si", 0.1667, 0.8333, 0.3889], ["Si", 0.0, 0.0, 0.3889], ["Si", 0.1667, 0.3333, 0.3889], ["Si", 0.3333, 0.6667, 0.3889], ["Si", 0.3333, 0.1667, 0.3889], ["Si", 0.5, 0.5, 0.3889], ["Si", 0.6667, 0.8333, 0.3889], ["Si", 0.5, 1.0, 0.3889], ["Si", 0.6667, 0.3333, 0.3889], ["Si", 0.8333, 0.6667, 0.3889], ["Si", 0.8333, 0.1667, 0.3889], ["C", 0.1667, 0.6667, 0.3747], ["C", 0.3333, 0.0, 0.3747], ["C", 0.1667, 0.1667, 0.3747], ["C", 0.3333, 0.5, 0.3747], ["C", 0.5, 0.8333, 0.3747], ["C", 0.5, 0.3333, 0.3747], ["C", 0.6667, 0.6667, 0.3747], ["C", 0.8333, 0.0, 0.3747], ["C", 0.6667, 0.1667, 0.3747], ["C", 0.8333, 0.5, 0.3747], ["C", 0.0, 0.8333, 0.3747], ["C", 0.0, 0.3333, 0.3747], ["H", 0.1667, 0.6667, 0.3507], ["H", 0.3333, 0.0, 0.3507], ["H", 0.1667, 0.1667, 0.3507], ["H", 0.3333, 0.5, 0.3507], ["H", 0.5, 0.8333, 0.3507], ["H", 0.5, 0.3333, 0.3507], ["H", 0.6667, 0.6667, 0.3507], ["H", 0.8333, 0.0, 0.3507], ["H", 0.6667, 0.1667, 0.3507], ["H", 0.8333, 0.5, 0.3507], ["H", 0.0, 0.8333, 0.3507], ["H", 0.0, 0.3333, 0.3507], ["Si", 0.9949, 0.4999, 0.9977], ["Si", 0.1679, 0.84, 1.0], ["Si", 0.9931, 0.0019, 0.0016], ["Si", 0.1646, 0.337, 0.9987], ["Si", 0.3356, 0.6648, 0.9992], ["Si", 0.3356, 0.1682, 0.9999], ["Si", 0.4974, 0.4993, 0.9997], ["Si", 0.6631, 0.8348, 0.0019], ["Si", 0.4961, 0.0016, 0.0012], ["Si", 0.6656, 0.3389, 0.9994], ["Si", 0.8353, 0.6699, 0.0002], ["Si", 0.8301, 0.1641, 0.9974], ["C", 0.1667, 0.668, 0.0114], ["C", 0.332, 0.0022, 0.0152], ["C", 0.1658, 0.1684, 0.0127], ["C", 0.3326, 0.5005, 0.0143], ["C", 0.4961, 0.8338, 0.0147], ["C", 0.4991, 0.3352, 0.0144], ["C", 0.6656, 0.667, 0.0133], ["C", 0.8289, 0.0013, 0.0154], ["C", 0.6657, 0.1697, 0.0125], ["C", 0.8323, 0.5023, 0.0142], ["C", 0.0, 0.8364, 0.0144], ["C", 0.9959, 0.3331, 0.0125], ["Si", 0.1666, 0.6666, 0.0555], ["Si", 0.333, 0.0004, 0.057], ["Si", 0.1668, 0.1674, 0.0559], ["Si", 0.3331, 0.5001, 0.0564], ["Si", 0.4989, 0.8331, 0.0568], ["Si", 0.4999, 0.3337, 0.0565], ["Si", 0.6665, 0.6663, 0.0563], ["Si", 0.8326, 0.0007, 0.057], ["Si", 0.6671, 0.1676, 0.0558], ["Si", 0.8332, 0.5001, 0.0563], ["Si", 0.0001, 0.8337, 0.0567], ["Si", 0.9989, 0.3331, 0.0554], ["C", 0.1667, 0.5, 0.0705], ["C", 0.3333, 0.8333, 0.0705], ["C", 0.1667, 1.0, 0.0705], ["C", 0.3333, 0.3333, 0.0705], ["C", 0.5, 0.6667, 0.0705], ["C", 0.5, 0.1667, 0.0705], ["C", 0.6667, 0.5, 0.0705], ["C", 0.8333, 0.8333, 0.0705], ["C", 0.6667, 1.0, 0.0705], ["C", 0.8333, 0.3333, 0.0705], ["C", 0.0, 0.6667, 0.0705], ["C", 0.0, 0.1667, 0.0705], ["Si", 0.1667, 0.5, 0.113], ["Si", 0.3333, 0.8333, 0.113], ["Si", 0.1667, 1.0, 0.113], ["Si", 0.3333, 0.3333, 0.113], ["Si", 0.5, 0.6667, 0.113], ["Si", 0.5, 0.1667, 0.113], ["Si", 0.6667, 0.5, 0.113], ["Si", 0.8333, 0.8333, 0.113], ["Si", 0.6667, 1.0, 0.113], ["Si", 0.8333, 0.3333, 0.113], ["Si", 0.0, 0.6667, 0.113], ["Si", 0.0, 0.1667, 0.113], ["C", 0.1667, 0.6667, 0.1271], ["C", 0.3333, 0.0, 0.1271], ["C", 0.1667, 0.1667, 0.1271], ["C", 0.3333, 0.5, 0.1271], ["C", 0.5, 0.8333, 0.1271], ["C", 0.5, 0.3333, 0.1271], ["C", 0.6667, 0.6667, 0.1271], ["C", 0.8333, 0.0, 0.1271], ["C", 0.6667, 0.1667, 0.1271], ["C", 0.8333, 0.5, 0.1271], ["C", 0.0, 0.8333, 0.1271], ["C", 0.0, 0.3333, 0.1271], ["Si", 0.1667, 0.6667, 0.1695], ["Si", 0.3333, 0.0, 0.1695], ["Si", 0.1667, 0.1667, 0.1695], ["Si", 0.3333, 0.5, 0.1695], ["Si", 0.5, 0.8333, 0.1695], ["Si", 0.5, 0.3333, 0.1695], ["Si", 0.6667, 0.6667, 0.1695], ["Si", 0.8333, 0.0, 0.1695], ["Si", 0.6667, 0.1667, 0.1695], ["Si", 0.8333, 0.5, 0.1695], ["Si", 0.0, 0.8333, 0.1695], ["Si", 0.0, 0.3333, 0.1695], ["C", 1.0, 0.5, 0.1835], ["C", 0.1667, 0.8333, 0.1835], ["C", 0.0, 0.0, 0.1835], ["C", 0.1667, 0.3333, 0.1835], ["C", 0.3333, 0.6667, 0.1835], ["C", 0.3333, 0.1667, 0.1835], ["C", 0.5, 0.5, 0.1835], ["C", 0.6667, 0.8333, 0.1835], ["C", 0.5, 1.0, 0.1835], ["C", 0.6667, 0.3333, 0.1835], ["C", 0.8333, 0.6667, 0.1835], ["C", 0.8333, 0.1667, 0.1835], ["Si", 1.0, 0.5, 0.226], ["Si", 0.1667, 0.8333, 0.226], ["Si", 0.0, 0.0, 0.226], ["Si", 0.1667, 0.3333, 0.226], ["Si", 0.3333, 0.6667, 0.226], ["Si", 0.3333, 0.1667, 0.226], ["Si", 0.5, 0.5, 0.226], ["Si", 0.6667, 0.8333, 0.226], ["Si", 0.5, 1.0, 0.226], ["Si", 0.6667, 0.3333, 0.226], ["Si", 0.8333, 0.6667, 0.226], ["Si", 0.8333, 0.1667, 0.226], ["C", 0.1667, 0.6667, 0.2401], ["C", 0.3333, 0.0, 0.2401], ["C", 0.1667, 0.1667, 0.2401], ["C", 0.3333, 0.5, 0.2401], ["C", 0.5, 0.8333, 0.2401], ["C", 0.5, 0.3333, 0.2401], ["C", 0.6667, 0.6667, 0.2401], ["C", 0.8333, 0.0, 0.2401], ["C", 0.6667, 0.1667, 0.2401], ["C", 0.8333, 0.5, 0.2401], ["C", 0.0, 0.8333, 0.2401], ["C", 0.0, 0.3333, 0.2401], ["H", 0.1667, 0.6667, 0.2641], ["H", 0.3333, 0.0, 0.2641], ["H", 0.1667, 0.1667, 0.2641], ["H", 0.3333, 0.5, 0.2641], ["H", 0.5, 0.8333, 0.2641], ["H", 0.5, 0.3333, 0.2641], ["H", 0.6667, 0.6667, 0.2641], ["H", 0.8333, 0.0, 0.2641], ["H", 0.6667, 0.1667, 0.2641], ["H", 0.8333, 0.5, 0.2641], ["H", 0.0, 0.8333, 0.2641], ["H", 0.0, 0.3333, 0.2641], ["Al", 0.8446, 0.7843, 0.8814], ["Al", 0.3744, 0.9213, 0.7314], ["O", 0.6498, 0.8422, 0.9653], ["Al", 0.5911, 0.9169, 0.6798], ["O", 0.5672, 0.4289, 0.7078], ["Hf", 0.8344, 0.5089, 0.9318], ["O", 0.0029, 0.5033, 0.6506], ["O", 0.1624, 0.0675, 0.7598], ["Hf", 0.2814, 0.6075, 0.6928], ["Hf", 0.9544, 0.5184, 0.8564], ["O", 0.7286, 0.5087, 0.7653], ["O", 0.3507, 0.475, 0.6988], ["O", 0.8929, 0.6868, 0.8512], ["O", 0.501, 0.4677, 0.652], ["O", 0.8483, 0.2404, 0.7279], ["O", 0.0754, 0.4448, 0.7036], ["Al", 0.2951, 0.7156, 0.8917], ["O", 0.0203, 0.9384, 0.7078], ["O", 0.52, 0.5827, 0.7517], ["O", 0.9154, 0.7049, 0.9081], ["Al", 0.1879, 0.0591, 0.7205], ["O", 0.9383, 0.9006, 0.7974], ["O", 0.906, 0.4501, 0.8977], ["O", 0.6599, 0.7331, 0.8717], ["Al", 0.3399, 0.0057, 0.9374], ["O", 0.5559, 0.0098, 0.7184], ["O", 0.267, 0.5444, 0.9062], ["O", 0.6388, 0.4237, 0.9087], ["O", 0.829, 0.0969, 0.8108], ["O", 0.6853, 0.261, 0.8568], ["Al", 0.1229, 0.9107, 0.7804], ["O", 0.2836, 0.9075, 0.765], ["Al", 0.5464, 0.6371, 0.8395], ["Hf", 0.0081, 0.8705, 0.937], ["Al", 0.1784, 0.6938, 0.7647], ["O", 0.0221, 0.7224, 0.7728], ["O", 0.6606, 0.3586, 0.9625], ["O", 0.1695, 0.9002, 0.8199], ["O", 0.4036, 0.3272, 0.7658], ["O", 0.7466, 0.713, 0.7155], ["Al", 0.7328, 0.5472, 0.7265], ["O", 0.8203, 0.1378, 0.9613], ["O", 0.1837, 0.8517, 0.6512], ["O", 0.991, 0.9952, 0.6496], ["O", 0.7644, 0.0515, 0.8641], ["Hf", 0.9783, 0.147, 0.8468], ["O", 0.3619, 0.1676, 0.9635], ["Al", 0.3237, 0.3283, 0.6721], ["O", 0.7096, 0.9132, 0.7564], ["Hf", 0.8608, 0.8686, 0.6813], ["O", 0.8534, 0.6813, 0.9633], ["O", 0.5034, 0.7569, 0.7031], ["O", 0.8332, 0.1933, 0.6531], ["O", 0.1976, 0.2345, 0.8162], ["Al", 0.2041, 0.4205, 0.8755], ["O", 0.3415, 0.8424, 0.9201], ["O", 0.7658, 0.98, 0.6984], ["Al", 0.3224, 0.4741, 0.9408], ["Al", 0.6664, 0.485, 0.6719], ["Al", 0.3617, 0.3407, 0.8371], ["O", 0.8022, 0.664, 0.6536], ["O", 0.3643, 0.6627, 0.9617], ["Hf", 0.3264, 0.836, 0.8282], ["O", 0.4911, 0.99, 0.6546], ["O", 0.1555, 0.2332, 0.8774], ["O", 0.2861, 0.234, 0.7073], ["O", 0.3383, 0.1676, 0.6516], ["O", 0.8202, 0.5004, 0.6991], ["O", 0.3054, 0.9967, 0.7055], ["O", 0.9743, 0.5007, 0.9617], ["O", 0.3532, 0.3454, 0.9191], ["O", 0.1691, 0.6836, 0.8622], ["Al", 0.2798, 0.1881, 0.8965], ["O", 0.6831, 0.3475, 0.6522], ["Al", 0.0267, 0.3657, 0.7404], ["O", 0.518, 0.0047, 0.8211], ["O", 0.664, 0.8473, 0.6512], ["Al", 0.6867, 0.12, 0.8363], ["Al", 0.9897, 0.8483, 0.831], ["O", 0.2685, 0.7251, 0.7282], ["Al", 0.6295, 0.8835, 0.8797], ["O", 0.2722, 0.6938, 0.7975], ["Al", 0.4975, 0.3312, 0.9396], ["Al", 0.3295, 0.0046, 0.6667], ["Al", 0.7319, 0.0548, 0.7308], ["Al", 0.5698, 0.2741, 0.8826], ["O", 0.3628, 0.4986, 0.8523], ["O", 0.4053, 0.2474, 0.8638], ["O", 0.4579, 0.1621, 0.9132], ["Al", 0.7907, 0.9794, 0.9416], ["O", 0.475, 0.9849, 0.9642], ["O", 0.1879, 0.0123, 0.914], ["O", 0.4461, 0.8009, 0.8653], ["O", 0.6322, 0.7666, 0.8119], ["O", 0.5285, 0.4758, 0.8185], ["Hf", 0.883, 0.3631, 0.6814], ["Al", 0.8992, 0.5376, 0.7809], ["Al", 0.5576, 0.4867, 0.78], ["O", 0.9611, 0.9522, 0.8578], ["O", 0.9631, 0.9921, 0.965], ["Al", 0.6152, 0.7487, 0.7323], ["O", 0.1462, 0.3203, 0.7548], ["O", 0.865, 0.9123, 0.9133], ["Al", 0.4851, 0.8431, 0.9447], ["O", 0.0234, 0.5036, 0.7607], ["O", 0.1872, 0.3314, 0.6509], ["O", 0.1751, 0.3572, 0.9628], ["O", 0.3307, 0.6729, 0.6512], ["O", 0.1748, 0.8719, 0.9632], ["Al", 0.2153, 0.2376, 0.7766], ["O", 0.484, 0.4836, 0.9626], ["Al", 0.4071, 0.4023, 0.7283], ["O", 0.8783, 0.4655, 0.8156], ["O", 0.0393, 0.3662, 0.8547], ["O", 0.6256, 0.9232, 0.9173], ["Al", 0.7746, 0.9163, 0.7947]]}, "structure_after_r2scan": {"lattice_angstrom": [[9.228, 5.328, 0.0], [-9.228, 5.328, 0.0], [0.0, 0.0, 44.57]], "sites_fractional": [["Si", 0.0029, 0.501, 0.6144], ["Si", 0.1668, 0.8324, 0.6151], ["Si", 0.9996, 0.9996, 0.6139], ["Si", 0.1697, 0.3317, 0.6152], ["Si", 0.3328, 0.6657, 0.6148], ["Si", 0.3345, 0.1659, 0.6136], ["Si", 0.5003, 0.4955, 0.6149], ["Si", 0.6664, 0.8346, 0.6146], ["Si", 0.5017, 0.997, 0.6153], ["Si", 0.6696, 0.3324, 0.6149], ["Si", 0.8304, 0.6659, 0.6158], ["Si", 0.836, 0.1699, 0.6165], ["C", 0.1676, 0.6671, 0.6006], ["C", 0.3361, 0.9996, 0.6011], ["C", 0.1679, 0.1652, 0.6003], ["C", 0.3357, 0.4998, 0.6012], ["C", 0.4996, 0.8325, 0.6009], ["C", 0.5021, 0.3314, 0.6004], ["C", 0.6651, 0.6658, 0.6014], ["C", 0.8332, 0.002, 0.6009], ["C", 0.6669, 0.1648, 0.6018], ["C", 0.8343, 0.5009, 0.6012], ["C", 0.9986, 0.8304, 0.6013], ["C", 0.0028, 0.3332, 0.6013], ["Si", 0.1666, 0.6666, 0.5584], ["Si", 0.3342, 1.0, 0.5584], ["Si", 0.1667, 0.1664, 0.5582], ["Si", 0.3339, 0.5001, 0.5586], ["Si", 0.4999, 0.8334, 0.5584], ["Si", 0.5004, 0.3329, 0.5582], ["Si", 0.6661, 0.6664, 0.5586], ["Si", 0.8332, 0.0009, 0.5586], ["Si", 0.6665, 0.166, 0.5588], ["Si", 0.8335, 0.5006, 0.5586], ["Si", 0.9993, 0.8319, 0.5587], ["Si", 0.0005, 0.3328, 0.5588], ["C", 0.1667, 0.5, 0.5444], ["C", 0.3333, 0.8333, 0.5444], ["C", 0.1667, 1.0, 0.5444], ["C", 0.3333, 0.3333, 0.5444], ["C", 0.5, 0.6667, 0.5444], ["C", 0.5, 0.1667, 0.5444], ["C", 0.6667, 0.5, 0.5444], ["C", 0.8333, 0.8333, 0.5444], ["C", 0.6667, 1.0, 0.5444], ["C", 0.8333, 0.3333, 0.5444], ["C", 0.0, 0.6667, 0.5444], ["C", 0.0, 0.1667, 0.5444], ["Si", 0.1667, 0.5, 0.5019], ["Si", 0.3333, 0.8333, 0.5019], ["Si", 0.1667, 1.0, 0.5019], ["Si", 0.3333, 0.3333, 0.5019], ["Si", 0.5, 0.6667, 0.5019], ["Si", 0.5, 0.1667, 0.5019], ["Si", 0.6667, 0.5, 0.5019], ["Si", 0.8333, 0.8333, 0.5019], ["Si", 0.6667, 1.0, 0.5019], ["Si", 0.8333, 0.3333, 0.5019], ["Si", 0.0, 0.6667, 0.5019], ["Si", 0.0, 0.1667, 0.5019], ["C", 0.1667, 0.6667, 0.4877], ["C", 0.3333, 0.0, 0.4877], ["C", 0.1667, 0.1667, 0.4877], ["C", 0.3333, 0.5, 0.4877], ["C", 0.5, 0.8333, 0.4877], ["C", 0.5, 0.3333, 0.4877], ["C", 0.6667, 0.6667, 0.4877], ["C", 0.8333, 0.0, 0.4877], ["C", 0.6667, 0.1667, 0.4877], ["C", 0.8333, 0.5, 0.4877], ["C", 0.0, 0.8333, 0.4877], ["C", 0.0, 0.3333, 0.4877], ["Si", 0.1667, 0.6667, 0.4454], ["Si", 0.3333, 0.0, 0.4454], ["Si", 0.1667, 0.1667, 0.4454], ["Si", 0.3333, 0.5, 0.4454], ["Si", 0.5, 0.8333, 0.4454], ["Si", 0.5, 0.3333, 0.4454], ["Si", 0.6667, 0.6667, 0.4454], ["Si", 0.8333, 0.0, 0.4454], ["Si", 0.6667, 0.1667, 0.4454], ["Si", 0.8333, 0.5, 0.4454], ["Si", 0.0, 0.8333, 0.4454], ["Si", 0.0, 0.3333, 0.4454], ["C", 1.0, 0.5, 0.4314], ["C", 0.1667, 0.8333, 0.4314], ["C", 0.0, 0.0, 0.4314], ["C", 0.1667, 0.3333, 0.4314], ["C", 0.3333, 0.6667, 0.4314], ["C", 0.3333, 0.1667, 0.4314], ["C", 0.5, 0.5, 0.4314], ["C", 0.6667, 0.8333, 0.4314], ["C", 0.5, 1.0, 0.4314], ["C", 0.6667, 0.3333, 0.4314], ["C", 0.8333, 0.6667, 0.4314], ["C", 0.8333, 0.1667, 0.4314], ["Si", 1.0, 0.5, 0.3889], ["Si", 0.1667, 0.8333, 0.3889], ["Si", 0.0, 0.0, 0.3889], ["Si", 0.1667, 0.3333, 0.3889], ["Si", 0.3333, 0.6667, 0.3889], ["Si", 0.3333, 0.1667, 0.3889], ["Si", 0.5, 0.5, 0.3889], ["Si", 0.6667, 0.8333, 0.3889], ["Si", 0.5, 1.0, 0.3889], ["Si", 0.6667, 0.3333, 0.3889], ["Si", 0.8333, 0.6667, 0.3889], ["Si", 0.8333, 0.1667, 0.3889], ["C", 0.1667, 0.6667, 0.3747], ["C", 0.3333, 0.0, 0.3747], ["C", 0.1667, 0.1667, 0.3747], ["C", 0.3333, 0.5, 0.3747], ["C", 0.5, 0.8333, 0.3747], ["C", 0.5, 0.3333, 0.3747], ["C", 0.6667, 0.6667, 0.3747], ["C", 0.8333, 0.0, 0.3747], ["C", 0.6667, 0.1667, 0.3747], ["C", 0.8333, 0.5, 0.3747], ["C", 0.0, 0.8333, 0.3747], ["C", 0.0, 0.3333, 0.3747], ["H", 0.1667, 0.6667, 0.3507], ["H", 0.3333, 0.0, 0.3507], ["H", 0.1667, 0.1667, 0.3507], ["H", 0.3333, 0.5, 0.3507], ["H", 0.5, 0.8333, 0.3507], ["H", 0.5, 0.3333, 0.3507], ["H", 0.6667, 0.6667, 0.3507], ["H", 0.8333, 0.0, 0.3507], ["H", 0.6667, 0.1667, 0.3507], ["H", 0.8333, 0.5, 0.3507], ["H", 0.0, 0.8333, 0.3507], ["H", 0.0, 0.3333, 0.3507], ["Si", 0.9953, 0.4979, 0.9978], ["Si", 0.1685, 0.8383, 0.0002], ["Si", 0.9937, 0.0004, 0.0016], ["Si", 0.1653, 0.3357, 0.9987], ["Si", 0.3362, 0.6635, 0.9993], ["Si", 0.3362, 0.1666, 0.0001], ["Si", 0.4977, 0.4976, 0.9999], ["Si", 0.6639, 0.8334, 0.002], ["Si", 0.4967, 0.9999, 0.0013], ["Si", 0.6659, 0.3371, 0.9997], ["Si", 0.8358, 0.668, 0.0002], ["Si", 0.8308, 0.1625, 0.9974], ["C", 0.1671, 0.6666, 0.0114], ["C", 0.3328, 0.0008, 0.0152], ["C", 0.1663, 0.1671, 0.0126], ["C", 0.333, 0.4992, 0.0143], ["C", 0.497, 0.8327, 0.0148], ["C", 0.4995, 0.3339, 0.0145], ["C", 0.6661, 0.6656, 0.0132], ["C", 0.8297, 1.0, 0.0154], ["C", 0.6662, 0.1682, 0.0124], ["C", 0.8328, 0.5007, 0.0142], ["C", 0.0005, 0.8352, 0.0144], ["C", 0.9967, 0.3317, 0.0125], ["Si", 0.1668, 0.6663, 0.0554], ["Si", 0.3331, 0.0001, 0.0569], ["Si", 0.1668, 0.167, 0.0559], ["Si", 0.3332, 0.4998, 0.0564], ["Si", 0.4989, 0.8329, 0.0568], ["Si", 0.4999, 0.3335, 0.0565], ["Si", 0.6665, 0.6659, 0.0562], ["Si", 0.8327, 0.0005, 0.0569], ["Si", 0.6672, 0.1673, 0.0557], ["Si", 0.8331, 0.4998, 0.0563], ["Si", 0.0001, 0.8335, 0.0566], ["Si", 0.9989, 0.3327, 0.0554], ["C", 0.1667, 0.5, 0.0705], ["C", 0.3333, 0.8333, 0.0705], ["C", 0.1667, 1.0, 0.0705], ["C", 0.3333, 0.3333, 0.0705], ["C", 0.5, 0.6667, 0.0705], ["C", 0.5, 0.1667, 0.0705], ["C", 0.6667, 0.5, 0.0705], ["C", 0.8333, 0.8333, 0.0705], ["C", 0.6667, 1.0, 0.0705], ["C", 0.8333, 0.3333, 0.0705], ["C", 0.0, 0.6667, 0.0705], ["C", 0.0, 0.1667, 0.0705], ["Si", 0.1667, 0.5, 0.113], ["Si", 0.3333, 0.8333, 0.113], ["Si", 0.1667, 1.0, 0.113], ["Si", 0.3333, 0.3333, 0.113], ["Si", 0.5, 0.6667, 0.113], ["Si", 0.5, 0.1667, 0.113], ["Si", 0.6667, 0.5, 0.113], ["Si", 0.8333, 0.8333, 0.113], ["Si", 0.6667, 1.0, 0.113], ["Si", 0.8333, 0.3333, 0.113], ["Si", 0.0, 0.6667, 0.113], ["Si", 0.0, 0.1667, 0.113], ["C", 0.1667, 0.6667, 0.1271], ["C", 0.3333, 0.0, 0.1271], ["C", 0.1667, 0.1667, 0.1271], ["C", 0.3333, 0.5, 0.1271], ["C", 0.5, 0.8333, 0.1271], ["C", 0.5, 0.3333, 0.1271], ["C", 0.6667, 0.6667, 0.1271], ["C", 0.8333, 0.0, 0.1271], ["C", 0.6667, 0.1667, 0.1271], ["C", 0.8333, 0.5, 0.1271], ["C", 0.0, 0.8333, 0.1271], ["C", 0.0, 0.3333, 0.1271], ["Si", 0.1667, 0.6667, 0.1695], ["Si", 0.3333, 0.0, 0.1695], ["Si", 0.1667, 0.1667, 0.1695], ["Si", 0.3333, 0.5, 0.1695], ["Si", 0.5, 0.8333, 0.1695], ["Si", 0.5, 0.3333, 0.1695], ["Si", 0.6667, 0.6667, 0.1695], ["Si", 0.8333, 0.0, 0.1695], ["Si", 0.6667, 0.1667, 0.1695], ["Si", 0.8333, 0.5, 0.1695], ["Si", 0.0, 0.8333, 0.1695], ["Si", 0.0, 0.3333, 0.1695], ["C", 1.0, 0.5, 0.1835], ["C", 0.1667, 0.8333, 0.1835], ["C", 0.0, 0.0, 0.1835], ["C", 0.1667, 0.3333, 0.1835], ["C", 0.3333, 0.6667, 0.1835], ["C", 0.3333, 0.1667, 0.1835], ["C", 0.5, 0.5, 0.1835], ["C", 0.6667, 0.8333, 0.1835], ["C", 0.5, 1.0, 0.1835], ["C", 0.6667, 0.3333, 0.1835], ["C", 0.8333, 0.6667, 0.1835], ["C", 0.8333, 0.1667, 0.1835], ["Si", 1.0, 0.5, 0.226], ["Si", 0.1667, 0.8333, 0.226], ["Si", 0.0, 0.0, 0.226], ["Si", 0.1667, 0.3333, 0.226], ["Si", 0.3333, 0.6667, 0.226], ["Si", 0.3333, 0.1667, 0.226], ["Si", 0.5, 0.5, 0.226], ["Si", 0.6667, 0.8333, 0.226], ["Si", 0.5, 1.0, 0.226], ["Si", 0.6667, 0.3333, 0.226], ["Si", 0.8333, 0.6667, 0.226], ["Si", 0.8333, 0.1667, 0.226], ["C", 0.1667, 0.6667, 0.2401], ["C", 0.3333, 0.0, 0.2401], ["C", 0.1667, 0.1667, 0.2401], ["C", 0.3333, 0.5, 0.2401], ["C", 0.5, 0.8333, 0.2401], ["C", 0.5, 0.3333, 0.2401], ["C", 0.6667, 0.6667, 0.2401], ["C", 0.8333, 0.0, 0.2401], ["C", 0.6667, 0.1667, 0.2401], ["C", 0.8333, 0.5, 0.2401], ["C", 0.0, 0.8333, 0.2401], ["C", 0.0, 0.3333, 0.2401], ["H", 0.1667, 0.6667, 0.2641], ["H", 0.3333, 0.0, 0.2641], ["H", 0.1667, 0.1667, 0.2641], ["H", 0.3333, 0.5, 0.2641], ["H", 0.5, 0.8333, 0.2641], ["H", 0.5, 0.3333, 0.2641], ["H", 0.6667, 0.6667, 0.2641], ["H", 0.8333, 0.0, 0.2641], ["H", 0.6667, 0.1667, 0.2641], ["H", 0.8333, 0.5, 0.2641], ["H", 0.0, 0.8333, 0.2641], ["H", 0.0, 0.3333, 0.2641], ["Al", 0.8501, 0.7811, 0.8815], ["Al", 0.3767, 0.9138, 0.7313], ["O", 0.6517, 0.841, 0.9654], ["Al", 0.5928, 0.9113, 0.68], ["O", 0.5691, 0.4238, 0.7078], ["Hf", 0.8358, 0.5049, 0.932], ["O", 0.0049, 0.5006, 0.6509], ["O", 0.1677, 0.0604, 0.7598], ["Hf", 0.2826, 0.601, 0.6924], ["Hf", 0.9612, 0.5144, 0.8566], ["O", 0.7323, 0.5024, 0.7654], ["O", 0.3516, 0.4693, 0.6995], ["O", 0.9, 0.683, 0.8515], ["O", 0.5019, 0.4653, 0.6522], ["O", 0.8512, 0.2331, 0.7281], ["O", 0.0772, 0.4383, 0.7034], ["Al", 0.3008, 0.7128, 0.8916], ["O", 0.023, 0.9324, 0.7075], ["O", 0.5247, 0.5768, 0.7517], ["O", 0.9182, 0.7019, 0.9084], ["Al", 0.1903, 0.0527, 0.7204], ["O", 0.9443, 0.8957, 0.7976], ["O", 0.9075, 0.4469, 0.8975], ["O", 0.6647, 0.7274, 0.8716], ["Al", 0.3404, 0.0011, 0.9379], ["O", 0.5584, 0.0024, 0.7184], ["O", 0.2728, 0.5413, 0.9062], ["O", 0.6401, 0.4177, 0.9088], ["O", 0.8331, 0.0894, 0.8107], ["O", 0.6829, 0.2464, 0.8571], ["Al", 0.1276, 0.9035, 0.7805], ["O", 0.2879, 0.8993, 0.7651], ["Al", 0.5529, 0.6285, 0.8396], ["Hf", 0.0089, 0.8665, 0.9375], ["Al", 0.1812, 0.686, 0.7646], ["O", 0.0262, 0.715, 0.773], ["O", 0.6614, 0.3567, 0.9626], ["O", 0.1753, 0.894, 0.8199], ["O", 0.4074, 0.3217, 0.7658], ["O", 0.749, 0.707, 0.7154], ["Al", 0.7349, 0.5412, 0.7265], ["O", 0.8216, 0.1356, 0.9613], ["O", 0.1841, 0.8501, 0.6512], ["O", 0.9915, 0.9933, 0.6498], ["O", 0.7686, 0.044, 0.864], ["Hf", 0.9828, 0.1421, 0.8471], ["O", 0.3642, 0.1651, 0.9637], ["Al", 0.3253, 0.3241, 0.6722], ["O", 0.7129, 0.9062, 0.7564], ["Hf", 0.863, 0.8629, 0.6811], ["O", 0.8557, 0.6782, 0.9633], ["O", 0.505, 0.75, 0.7031], ["O", 0.833, 0.189, 0.6531], ["O", 0.2021, 0.2278, 0.816], ["Al", 0.2107, 0.4147, 0.8758], ["O", 0.3439, 0.8395, 0.9199], ["O", 0.7677, 0.9729, 0.6987], ["Al", 0.3249, 0.4706, 0.941], ["Al", 0.6678, 0.4817, 0.6719], ["Al", 0.3658, 0.3328, 0.8371], ["O", 0.8038, 0.6601, 0.6535], ["O", 0.3668, 0.6611, 0.9619], ["Hf", 0.3308, 0.8278, 0.8276], ["O", 0.492, 0.9866, 0.6547], ["O", 0.1586, 0.2262, 0.8776], ["O", 0.2893, 0.2278, 0.7072], ["O", 0.3396, 0.1642, 0.6517], ["O", 0.8216, 0.4946, 0.6991], ["O", 0.3076, 0.9898, 0.7056], ["O", 0.9748, 0.4966, 0.9618], ["O", 0.3546, 0.3408, 0.9191], ["O", 0.1751, 0.6788, 0.8621], ["Al", 0.2836, 0.1822, 0.8968], ["O", 0.683, 0.3445, 0.6521], ["Al", 0.0299, 0.3585, 0.7402], ["O", 0.5226, 0.9945, 0.8201], ["O", 0.6649, 0.8435, 0.6513], ["Al", 0.6896, 0.1107, 0.836], ["Al", 0.9964, 0.8443, 0.8313], ["O", 0.2694, 0.7175, 0.7279], ["Al", 0.6341, 0.8773, 0.88], ["O", 0.2741, 0.6838, 0.7973], ["Al", 0.4988, 0.3273, 0.9399], ["Al", 0.331, 0.0009, 0.6667], ["Al", 0.7348, 0.0482, 0.7309], ["Al", 0.5726, 0.2668, 0.883], ["O", 0.3686, 0.4912, 0.8524], ["O", 0.408, 0.2399, 0.8641], ["O", 0.4593, 0.1571, 0.9137], ["Al", 0.7933, 0.9773, 0.9418], ["O", 0.4751, 0.981, 0.9643], ["O", 0.1897, 0.007, 0.9143], ["O", 0.4515, 0.7967, 0.8654], ["O", 0.6385, 0.7561, 0.8115], ["O", 0.5341, 0.4668, 0.8188], ["Hf", 0.8849, 0.3589, 0.6812], ["Al", 0.9029, 0.5301, 0.7811], ["Al", 0.5619, 0.4812, 0.7801], ["O", 0.9677, 0.948, 0.8581], ["O", 0.9628, 0.9884, 0.9649], ["Al", 0.6177, 0.7425, 0.7322], ["O", 0.1502, 0.313, 0.7544], ["O", 0.8658, 0.9081, 0.9133], ["Al", 0.4876, 0.8406, 0.9448], ["O", 0.0267, 0.4957, 0.7607], ["O", 0.1899, 0.3303, 0.6512], ["O", 0.1768, 0.3553, 0.9628], ["O", 0.3325, 0.6707, 0.6513], ["O", 0.1761, 0.8694, 0.9633], ["Al", 0.2187, 0.2303, 0.7765], ["O", 0.4846, 0.4803, 0.9626], ["Al", 0.4095, 0.3958, 0.7285], ["O", 0.883, 0.4578, 0.8158], ["O", 0.0456, 0.3618, 0.8553], ["O", 0.6274, 0.9189, 0.9172], ["Al", 0.7794, 0.9091, 0.7947]]}, "definitions": "The barrier for holes is the channel's valence edge less the insulator's, and that for electrons is the insulator's conduction edge less the channel's. By our own rule, the glass's valence edge passes over one filled level for every 20 anions, which in oxides usually puts it 0.2 to 0.7 eV under the highest, and with nitrogen can put it further. Its conduction edge passes over up to as many empty levels that are spread over fewer than ten atoms.", "run_times": ["r²SCAN and HSE06 on the channel's crystal (8 atoms): 8 s on 16 vCPUs (Intel Xeon).", "melt, quench and vibrations of the glass with PET-MAD, 6 runs (117 atoms): 940 to 1,363 s each on 4 vCPUs (Intel Xeon).", "r²SCAN relaxation of the glass in the DFT code, 6 runs (117 atoms): 84 to 136 s each on 16 vCPUs (AMD EPYC).", "levels of the glass in the DFT code, once with HSE06 and twice with dielectric-dependent PBE0, 6 runs (117 atoms): 218 to 411 s each on 16 vCPUs (AMD EPYC).", "melt and quench of the insulator on the channel with PET-MAD, 10 runs (284 atoms): 934 to 4,664 s each on 16 vCPUs (AMD EPYC, Intel Xeon).", "r²SCAN relaxation of the stack in the DFT code, 10 runs (380 atoms): 167 to 525 s each on 16 vCPUs (AMD EPYC)."]}